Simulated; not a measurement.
{"formula": "Ti5TaRu6", "space_group": "Immm", "property": "plasma frequency and Fermi velocity", "method": {"name": "r²SCAN", "program": "The DFT code and BoltzTraP2 26.3.1", "known_error": "In our tests on 28 metals, its plasma frequencies missed the measured ones by 13% in the median and were mostly too high, most of all in the magnets Fe and FeSn, at 1.7 and 2.6 times the measured."}, "notes": ["BoltzTraP2 interpolated the bands from 484 irreducible k-points. The sums over the Fermi surface are at 300 K, without spin–orbit coupling. The plasma frequency is Drude's, unscreened. All electrons are taken to have one mean free path λ, which isn't calculated. Correlations that make electrons heavier are left out."], "values": {"plasma_frequency_eV": 4.35, "rms_fermi_velocity_1e5_m_per_s": 6.62, "resistivity_times_mean_free_path_1e-16_ohm_m2": 17.8, "lowest_plasma_frequency_eV": 4.08, "highest_plasma_frequency_eV": 4.54, "resistivity_times_mean_free_path_along_best_axis_1e-16_ohm_m2": 16.1, "resistivity_times_mean_free_path_along_worst_axis_1e-16_ohm_m2": 20.5}, "structure": {"cell": {"a": 4.359, "b": 6.163, "c": 13.073}, "sites": [["Ti", "2a", 0, 0, 0], ["Ti", "4i", 0, 0, 0.3319], ["Ti", "4j", 0.5, 0, 0.1672], ["Ta", "2d", 0.5, 0, 0.5], ["Ru", "4h", 0, 0.2519, 0.5], ["Ru", "8l", 0, 0.2491, 0.1671]], "relaxed_in": "r²SCAN", "starting_structure": "a calculated one from the Alexandria database"}, "ground_state": {"method": "r²SCAN", "program": "dft", "energy_above_hull_meV_per_atom": 0, "magnetic_order": "none"}, "notes_on_the_results": {"notes": ["The plasma frequency is 4.54 eV along b, 4.43 along c and 4.08 along a, with a root mean square of 4.35. On their own k-mesh, these sums have 0.24 states per eV and atom at the Fermi level.", "The resistivity times λ is 16.1 × 10⁻¹⁶ Ω m² along b, 17.4 along c and 20.5 along a, with a harmonic mean of 17.8."]}, "run_times": {"this_property": ["r²SCAN single point with band energies, 5 runs (12 atoms, 243 k-points): from 10 s (bands at 77 k-points) to 21 s (bands at 320 k-points) on 16 vCPUs (AMD EPYC), summing to 87 s.", "BoltzTraP2, band interpolation and Boltzmann transport, 3 runs (12 atoms, 8 bands): from 9 s (77 irreducible k-points) to 11 s (484 irreducible k-points) on 4 vCPUs (AMD EPYC), summing to 31 s.", "Together these used 25 vCPU-minutes."]}}